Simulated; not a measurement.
{"material": "amorphous Ge₀.₉Zr₀.₁O₂ on monolayer MoS₂", "family": "amorphous insulators on monolayer channels", "design": {"channel": "MoS2", "host": "Ge", "guest": "Zr", "share": 0.1, "nitrogen": 0}, "what": "one periodic stack of amorphous Ge₀.₉Zr₀.₁O₂ and monolayer MoS₂, with two interfaces", "formula": "Mo12Zr4Ge37H8O86S24", "method": "A stack is periodic, with one perfect trigonal prismatic sheet of 12 formula units between the two faces of a film of the insulator. The film was melted and quenched alone by the learned potential PET-MAD, with every mass set to 25 u, and four hydrogens on each face, which extra anions balance (two H₂O in an oxide). Restraints kept it within 21 Å, the anions apart, and each hydrogen on an anion near its face. That potential, with D3's dispersion, laid the sheet on the film and set the stack's height. Then r²SCAN+rVV10 relaxed its atoms for up to about eight steps at Γ, and r²SCAN at one other k-point lined up the sheet and the film's middle by the potentials at their atoms. The insulator's edges are medians over 6 cells of the glass alone, which PET-MAD quenched and r²SCAN relaxed. They are from PBE0 with 1/ε∞ of exact exchange, in one snapshot of PET-MAD's zero-point and 300 K vibrations. The sheet is cut from the 2H crystal, as r²SCAN+rVV10 relaxes that. Its edges are the free sheet's in HSE06, each moved as spin–orbit coupling moves r²SCAN's. The code is our DFT code, but for the crystal, the spin–orbit shifts and the glass's ε∞, which are VASP's.", "check_against_measurements": {"summary": "This method failed its check, against 20 barriers for holes by photoemission on MoS₂ and WS₂ of one or more layers. A change of insulator was 1.31 eV off (root mean square), where 0.5 was allowed and predicting no change gives 1.28. The values were 1.0 eV off, and the worst, one each of TiO₂ and ZnO, 2.5 eV. Three changes of channel on silica were 0.95 eV off, against 0.57. Six conduction edges by internal photoemission were from 0.4 eV too low to 1.4 eV too high. These figures are from before hydrogen was tethered to the anions in the melt. The channel's gap, which the barrier for electrons subtracts, is unchecked, as are the density, the permittivity and the bonds.", "properties": {}}, "caveats": ["The barriers rest on the dipoles of the film's faces, which the potential and the assumed amount of hydrogen set, and the standard errors leave that out. The potential feels no long-range field, and nothing keeps a film unpolarised. So a stack's barriers are for the film's middle, between faces whose own can differ by 2 eV. An insulator that is grown on a sheet may meet it quite differently, and its screening of the sheet's gap isn't included.", "A stack has a gap if r²SCAN gives it over 0.3 eV at its one k-point. The others are averaged in, and the mean is unsound if they are the majority.", "By our own rule, a cell is partly crystallised if its cations' strongest Bragg peak is over half a perfect crystal's. Glassy ones have 0.15 to 0.4 of it, and some lie between.", "The hybrid's gaps of these glasses can miss those of real films by about 2 eV either way. Silica's is 9.9 eV against a measured 8.9 (Afanas'ev and Stesmans, 2000).", "The quick quench leaves defects in some films, such as molecules of water, or silicon with under four anions."], "this_stack": {"electron_barrier_ev": 0.982, "hole_barrier_ev": 3.454, "r2scan_gap_at_one_k_point_ev": 2.12}, "mean_of_all_stacks": {"electron_barrier_ev": 1.04, "hole_barrier_ev": 3.397, "percent_with_a_gap": 100.0}, "partly_crystallised": false, "strongest_bragg_peak_of_the_cations": 0.215, "closest_pair_across_without_hydrogen": {"atoms": "S–O", "angstrom": 2.88}, "hydrogens_on_no_anion": 0, "oxygens_with_two_or_more_hydrogens": 1, "quench_ps": 15.0, "structure_from_learned_potential": {"lattice_angstrom": [[11.0, 0.0, 0.0], [-5.5, 9.526, 0.0], [0.0, 0.0, 28.011]], "sites_fractional": [["Mo", 0.1725, 0.7035, 0.0503], ["S", 0.8378, 0.3686, 0.9958], ["S", 0.8406, 0.3701, 0.107], ["Mo", 0.3389, 0.0369, 0.0519], ["S", 0.0046, 0.7027, 0.9956], ["S", 0.0064, 0.7018, 0.1067], ["Mo", 0.172, 0.2025, 0.0517], ["S", 0.8394, 0.8694, 0.996], ["S", 0.839, 0.8692, 0.1072], ["Mo", 0.34, 0.5356, 0.0504], ["S", 0.0054, 0.2012, 0.9958], ["S", 0.0054, 0.2035, 0.1069], ["Mo", 0.5067, 0.8694, 0.0518], ["S", 0.172, 0.5354, 0.9948], ["S", 0.1746, 0.5385, 0.1046], ["Mo", 0.5059, 0.3691, 0.0519], ["S", 0.1718, 0.0361, 0.9965], ["S", 0.1714, 0.0359, 0.1074], ["Mo", 0.6734, 0.7018, 0.0515], ["S", 0.3397, 0.3679, 0.9959], ["S", 0.3386, 0.3701, 0.1069], ["Mo", 0.8392, 0.0356, 0.0516], ["S", 0.508, 0.7035, 0.9958], ["S", 0.5058, 0.701, 0.1065], ["Mo", 0.6726, 0.2025, 0.0519], ["S", 0.3416, 0.8721, 0.9966], ["S", 0.3379, 0.8695, 0.1065], ["Mo", 0.8389, 0.5354, 0.0514], ["S", 0.5058, 0.2032, 0.9967], ["S", 0.506, 0.203, 0.1076], ["Mo", 0.0052, 0.8686, 0.0516], ["S", 0.6721, 0.5345, 0.9961], ["S", 0.6732, 0.5358, 0.1071], ["Mo", 0.0055, 0.3688, 0.0508], ["S", 0.6729, 0.0362, 0.9963], ["S", 0.6729, 0.0358, 0.1074], ["Ge", 0.631, 0.2497, 0.6982], ["Ge", 0.2399, 0.2279, 0.4825], ["O", 0.9672, 0.3794, 0.7465], ["O", 0.6524, 0.7535, 0.2201], ["O", 0.3761, 0.504, 0.2246], ["O", 0.3682, 0.9852, 0.2598], ["O", 0.9734, 0.6402, 0.7696], ["O", 0.9541, 0.1618, 0.691], ["Ge", 0.7093, 0.9585, 0.8074], ["Ge", 0.3063, 0.0374, 0.416], ["O", 0.6316, 0.8595, 0.5636], ["O", 0.6154, 0.8133, 0.3938], ["O", 0.9089, 0.9738, 0.3967], ["Ge", 0.0334, 0.9873, 0.556], ["O", 0.2198, 0.6711, 0.369], ["O", 0.0407, 0.6169, 0.8644], ["O", 0.3108, 0.0688, 0.8107], ["Ge", 0.3392, 0.0872, 0.873], ["O", 0.8743, 0.2258, 0.2821], ["O", 0.7341, 0.98, 0.4744], ["O", 0.2836, 0.2079, 0.8902], ["O", 0.6028, 0.6769, 0.4899], ["O", 0.705, 0.3165, 0.6422], ["O", 0.7359, 0.8226, 0.7805], ["O", 0.2349, 0.9275, 0.9022], ["O", 0.9879, 0.3713, 0.6108], ["O", 0.9099, 0.5029, 0.2867], ["O", 0.1705, 0.4834, 0.2897], ["O", 0.0936, 0.4508, 0.1968], ["Ge", 0.7531, 0.9724, 0.413], ["O", 0.052, 0.7789, 0.3339], ["O", 0.9431, 0.5881, 0.4096], ["O", 0.1361, 0.0057, 0.7291], ["O", 0.5402, 0.6074, 0.8483], ["Ge", 0.7766, 0.7857, 0.2662], ["O", 0.6666, 0.6806, 0.3117], ["O", 0.0283, 0.871, 0.8233], ["Ge", 0.0031, 0.6847, 0.2802], ["O", 0.8828, 0.8751, 0.5231], ["Ge", 0.0992, 0.5337, 0.6344], ["O", 0.1955, 0.8576, 0.427], ["Zr", 0.2039, 0.5855, 0.8614], ["O", 0.4717, 0.0789, 0.3937], ["Zr", 0.6703, 0.7052, 0.7095], ["O", 0.2795, 0.6623, 0.7996], ["O", 0.7657, 0.3437, 0.5509], ["Ge", 0.9391, 0.691, 0.6457], ["O", 0.7235, 0.3984, 0.7352], ["O", 0.7308, 0.897, 0.8644], ["O", 0.5117, 0.1341, 0.8865], ["O", 0.426, 0.7502, 0.2839], ["O", 0.9824, 0.5629, 0.6751], ["O", 0.5216, 0.5878, 0.6604], ["Ge", 0.9715, 0.6947, 0.8283], ["Ge", 0.0797, 0.1137, 0.3863], ["O", 0.1458, 0.6657, 0.5934], ["O", 0.66, 0.5451, 0.4055], ["Ge", 0.449, 0.775, 0.571], ["O", 0.8041, 0.6496, 0.8525], ["O", 0.8066, 0.5706, 0.4942], ["O", 0.9789, 0.0089, 0.6129], ["Zr", 0.5608, 0.6267, 0.3721], ["O", 0.133, 0.2266, 0.4355], ["O", 0.7756, 0.1085, 0.6071], ["O", 0.8269, 0.6794, 0.6895], ["Ge", 0.3335, 0.8178, 0.2486], ["Ge", 0.2143, 0.2737, 0.8468], ["O", 0.014, 0.3964, 0.3667], ["Ge", 0.3999, 0.7968, 0.7635], ["Ge", 0.7488, 0.4954, 0.5501], ["O", 0.7417, 0.8901, 0.675], ["O", 0.3484, 0.5081, 0.3682], ["O", 0.1489, 0.7175, 0.2446], ["O", 0.7489, 0.1157, 0.3892], ["O", 0.1657, 0.3892, 0.8702], ["Zr", 0.2821, 0.9882, 0.6898], ["O", 0.346, 0.7277, 0.9032], ["Ge", 0.8582, 0.0394, 0.6445], ["Ge", 0.4738, 0.6892, 0.2313], ["O", 0.4226, 0.7813, 0.6327], ["O", 0.8602, 0.6231, 0.5915], ["O", 0.8732, 0.9668, 0.2766], ["O", 0.7162, 0.3024, 0.3402], ["O", 0.1021, 0.8387, 0.6447], ["O", 0.7016, 0.3243, 0.4393], ["O", 0.2115, 0.0738, 0.3736], ["Ge", 0.4866, 0.5339, 0.5266], ["O", 0.896, 0.7329, 0.2482], ["O", 0.4542, 0.174, 0.7041], ["O", 0.112, 0.23, 0.238], ["O", 0.6926, 0.1352, 0.7149], ["O", 0.8385, 0.1247, 0.7924], ["Ge", 0.8906, 0.3599, 0.3205], ["Ge", 0.5136, 0.4658, 0.8089], ["O", 0.3254, 0.1337, 0.4679], ["Ge", 0.7157, 0.8475, 0.5129], ["Ge", 0.1928, 0.4142, 0.2368], ["O", 0.3912, 0.5938, 0.5602], ["O", 0.2209, 0.5216, 0.6705], ["O", 0.0854, 0.1335, 0.8138], ["Ge", 0.8042, 0.2783, 0.6022], ["O", 0.5385, 0.9243, 0.7983], ["O", 0.3661, 0.4043, 0.4887], ["O", 0.36, 0.851, 0.545], ["Ge", 0.1955, 0.5072, 0.3515], ["Ge", 0.9047, 0.4941, 0.734], ["O", 0.5981, 0.2268, 0.241], ["O", 0.3486, 0.9965, 0.6229], ["O", 0.1321, 0.904, 0.5496], ["Ge", 0.7767, 0.5083, 0.4358], ["Ge", 0.4012, 0.6417, 0.6677], ["O", 0.5779, 0.4675, 0.5589], ["Ge", 0.8655, 0.198, 0.7349], ["Ge", 0.7141, 0.7399, 0.8396], ["Ge", 0.141, 0.021, 0.7898], ["O", 0.1333, 0.1586, 0.5328], ["Ge", 0.2338, 0.8585, 0.5859], ["Ge", 0.6516, 0.2023, 0.3929], ["O", 0.3358, 0.3632, 0.8008], ["O", 0.5855, 0.3747, 0.8387], ["O", 0.0787, 0.1979, 0.3342], ["Ge", 0.0991, 0.7225, 0.3864], ["Ge", 0.979, 0.1472, 0.282], ["O", 0.3155, 0.859, 0.7285], ["O", 0.4681, 0.7172, 0.7257], ["O", 0.3983, 0.7717, 0.1964], ["O", 0.6028, 0.5515, 0.7589], ["H", 0.5673, 0.2875, 0.2275], ["H", 0.6374, 0.2669, 0.2719], ["H", 0.4627, 0.0655, 0.2524], ["H", 0.0969, 0.5366, 0.2073], ["H", 0.4458, 0.7647, 0.9043], ["H", 0.5697, 0.2209, 0.8691], ["H", 0.288, 0.8798, 0.9072], ["H", 0.6719, 0.4484, 0.8526]]}, "structure_after_r2scan": {"lattice_angstrom": [[11.0, 0.0, 0.0], [-5.5, 9.526, 0.0], [0.0, 0.0, 28.011]], "sites_fractional": [["Mo", 0.1785, 0.7267, 0.0452], ["S", 0.8436, 0.3912, 0.9903], ["S", 0.8462, 0.3926, 0.102], ["Mo", 0.345, 0.06, 0.0469], ["S", 0.0106, 0.7261, 0.9901], ["S", 0.0125, 0.7252, 0.1018], ["Mo", 0.178, 0.2258, 0.0464], ["S", 0.8455, 0.8923, 0.9906], ["S", 0.8453, 0.8923, 0.1024], ["Mo", 0.3452, 0.5592, 0.0453], ["S", 0.0112, 0.2243, 0.9903], ["S", 0.0115, 0.2264, 0.102], ["Mo", 0.5123, 0.8925, 0.0469], ["S", 0.177, 0.5581, 0.9892], ["S", 0.1792, 0.561, 0.1001], ["Mo", 0.5116, 0.3929, 0.0467], ["S", 0.1782, 0.0592, 0.9912], ["S", 0.1777, 0.0593, 0.1025], ["Mo", 0.6794, 0.7256, 0.0465], ["S", 0.3452, 0.3916, 0.9903], ["S", 0.3441, 0.3933, 0.102], ["Mo", 0.845, 0.0588, 0.0464], ["S", 0.5142, 0.727, 0.9908], ["S", 0.5116, 0.724, 0.1019], ["Mo", 0.6782, 0.2255, 0.0467], ["S", 0.3479, 0.8956, 0.9915], ["S", 0.3439, 0.8918, 0.1021], ["Mo", 0.8452, 0.5587, 0.0462], ["S", 0.5116, 0.2267, 0.9913], ["S", 0.512, 0.2265, 0.1027], ["Mo", 0.0117, 0.8923, 0.0465], ["S", 0.6782, 0.5585, 0.9905], ["S", 0.6793, 0.5591, 0.1023], ["Mo", 0.0113, 0.3919, 0.0456], ["S", 0.6781, 0.0589, 0.9908], ["S", 0.6787, 0.059, 0.1026], ["Ge", 0.6306, 0.2434, 0.6995], ["Ge", 0.2385, 0.218, 0.4831], ["O", 0.9675, 0.3762, 0.7468], ["O", 0.6503, 0.746, 0.221], ["O", 0.3738, 0.4967, 0.2249], ["O", 0.3587, 0.9693, 0.2684], ["O", 0.9684, 0.6351, 0.7724], ["O", 0.9535, 0.1528, 0.6938], ["Ge", 0.7023, 0.9576, 0.8092], ["Ge", 0.3077, 0.0297, 0.4165], ["O", 0.6297, 0.8524, 0.5651], ["O", 0.6189, 0.8049, 0.3954], ["O", 0.9125, 0.9666, 0.3977], ["Ge", 0.0321, 0.9786, 0.5581], ["O", 0.2169, 0.6662, 0.3654], ["O", 0.0401, 0.6204, 0.8659], ["O", 0.3027, 0.0631, 0.8072], ["Ge", 0.3292, 0.0793, 0.8698], ["O", 0.8725, 0.2165, 0.2836], ["O", 0.7401, 0.9701, 0.4761], ["O", 0.2774, 0.2027, 0.887], ["O", 0.6009, 0.667, 0.4919], ["O", 0.705, 0.3132, 0.6437], ["O", 0.7303, 0.8229, 0.7821], ["O", 0.2184, 0.9161, 0.8961], ["O", 0.9862, 0.364, 0.6149], ["O", 0.9043, 0.4948, 0.289], ["O", 0.1627, 0.4706, 0.2888], ["O", 0.093, 0.4407, 0.1939], ["Ge", 0.757, 0.9641, 0.4145], ["O", 0.0423, 0.7692, 0.3353], ["O", 0.9464, 0.5812, 0.4128], ["O", 0.1294, 0.0005, 0.7262], ["O", 0.5395, 0.6067, 0.8504], ["Ge", 0.7754, 0.7786, 0.2664], ["O", 0.6675, 0.674, 0.3127], ["O", 0.0166, 0.8713, 0.8198], ["Ge", 0.9998, 0.6761, 0.2812], ["O", 0.8787, 0.859, 0.5278], ["Ge", 0.0979, 0.5272, 0.6379], ["O", 0.198, 0.8497, 0.4268], ["Zr", 0.2037, 0.5884, 0.865], ["O", 0.4744, 0.0735, 0.3949], ["Zr", 0.671, 0.7012, 0.7127], ["O", 0.2722, 0.656, 0.8012], ["O", 0.7667, 0.3364, 0.5525], ["Ge", 0.9363, 0.6838, 0.6473], ["O", 0.721, 0.3899, 0.7375], ["O", 0.7249, 0.8972, 0.866], ["O", 0.4995, 0.1194, 0.8835], ["O", 0.4229, 0.7359, 0.2859], ["O", 0.9819, 0.559, 0.6777], ["O", 0.5205, 0.5796, 0.6648], ["Ge", 0.9707, 0.6986, 0.8304], ["Ge", 0.0824, 0.1076, 0.3861], ["O", 0.1456, 0.6564, 0.5958], ["O", 0.6611, 0.5375, 0.4064], ["Ge", 0.4475, 0.7657, 0.5732], ["O", 0.8053, 0.6554, 0.8559], ["O", 0.8033, 0.5625, 0.4957], ["O", 0.9825, 0.0088, 0.6146], ["Zr", 0.5607, 0.6184, 0.3724], ["O", 0.1362, 0.2208, 0.4353], ["O", 0.7751, 0.102, 0.6091], ["O", 0.8248, 0.6719, 0.6913], ["Ge", 0.3297, 0.8067, 0.2524], ["Ge", 0.2145, 0.2754, 0.8441], ["O", 0.0163, 0.3905, 0.3674], ["Ge", 0.3938, 0.7901, 0.7655], ["Ge", 0.7476, 0.4867, 0.5516], ["O", 0.741, 0.8824, 0.6757], ["O", 0.3478, 0.5027, 0.3679], ["O", 0.1453, 0.706, 0.2467], ["O", 0.7519, 0.1085, 0.3925], ["O", 0.1689, 0.392, 0.8683], ["Zr", 0.2814, 0.9837, 0.6907], ["O", 0.3533, 0.7431, 0.8997], ["Ge", 0.8585, 0.0339, 0.6465], ["Ge", 0.4713, 0.6817, 0.2317], ["O", 0.4239, 0.7734, 0.6349], ["O", 0.86, 0.614, 0.5928], ["O", 0.8701, 0.9586, 0.2791], ["O", 0.719, 0.2947, 0.3429], ["O", 0.0994, 0.8312, 0.6449], ["O", 0.7029, 0.3175, 0.4414], ["O", 0.2144, 0.0674, 0.374], ["Ge", 0.485, 0.5241, 0.5286], ["O", 0.8943, 0.7252, 0.2487], ["O", 0.4538, 0.1677, 0.7052], ["O", 0.1087, 0.2218, 0.2375], ["O", 0.6942, 0.1297, 0.7144], ["O", 0.8321, 0.1245, 0.7947], ["Ge", 0.8926, 0.353, 0.3213], ["Ge", 0.5192, 0.4658, 0.8123], ["O", 0.3245, 0.1244, 0.4688], ["Ge", 0.7145, 0.8365, 0.5152], ["Ge", 0.1899, 0.4063, 0.2353], ["O", 0.3913, 0.5848, 0.5627], ["O", 0.2204, 0.5157, 0.6737], ["O", 0.0855, 0.1402, 0.809], ["Ge", 0.8037, 0.2721, 0.6045], ["O", 0.5321, 0.923, 0.7987], ["O", 0.3648, 0.3939, 0.4908], ["O", 0.3569, 0.8397, 0.547], ["Ge", 0.196, 0.502, 0.35], ["Ge", 0.902, 0.4899, 0.7367], ["O", 0.5876, 0.2074, 0.2521], ["O", 0.3477, 0.987, 0.6244], ["O", 0.1335, 0.8985, 0.551], ["Ge", 0.7776, 0.5013, 0.437], ["Ge", 0.4009, 0.6352, 0.6708], ["O", 0.5769, 0.4586, 0.561], ["Ge", 0.8656, 0.1943, 0.7365], ["Ge", 0.7124, 0.7416, 0.8417], ["Ge", 0.1341, 0.0205, 0.7869], ["O", 0.1283, 0.147, 0.5326], ["Ge", 0.231, 0.8484, 0.5878], ["Ge", 0.6546, 0.1947, 0.3954], ["O", 0.3435, 0.3632, 0.7999], ["O", 0.5887, 0.3748, 0.8437], ["O", 0.0814, 0.191, 0.3339], ["Ge", 0.0972, 0.715, 0.3863], ["Ge", 0.9787, 0.1397, 0.2821], ["O", 0.3097, 0.8498, 0.7289], ["O", 0.4665, 0.7123, 0.7286], ["O", 0.3949, 0.7669, 0.1989], ["O", 0.6152, 0.553, 0.7633], ["H", 0.5695, 0.2721, 0.2347], ["H", 0.6253, 0.2504, 0.2829], ["H", 0.4515, 0.0535, 0.2614], ["H", 0.1038, 0.5323, 0.2006], ["H", 0.4506, 0.7812, 0.9081], ["H", 0.5608, 0.2126, 0.8704], ["H", 0.2748, 0.875, 0.9062], ["H", 0.6688, 0.4464, 0.8612]]}, "definitions": "The barrier for holes is the channel's valence edge less the insulator's, and that for electrons is the insulator's conduction edge less the channel's. By our own rule, the glass's valence edge passes over one filled level for every 20 anions, which in oxides usually puts it 0.2 to 0.7 eV under the highest, and with nitrogen can put it further. Its conduction edge passes over up to as many empty levels that are spread over fewer than ten atoms.", "run_times": ["r²SCAN and HSE06 on the channel in our DFT code, 2 runs (3 to 12 atoms): 8 to 30 s each on 16 vCPUs (AMD EPYC, Intel Xeon).", "melt, quench and vibrations of the glass with PET-MAD, 6 runs (114 atoms): 2,086 to 2,244 s each on 4 vCPUs (AMD EPYC).", "r²SCAN relaxation of the glass in our DFT code, 6 runs (114 atoms): 181 to 609 s each on 16 vCPUs (AMD EPYC, Intel Xeon).", "levels of the glass in our DFT code, once with HSE06 and twice with dielectric-dependent PBE0, 6 runs (114 atoms): 412 to 1,887 s each on 16 vCPUs (AMD EPYC, Intel Xeon).", "melt and quench of the film with PET-MAD, 16 runs (135 atoms): 2,010 to 2,545 s each on 4 vCPUs (AMD EPYC).", "relaxation of the sheet on the film with PET-MAD and D3, 16 runs (171 atoms): 427 to 682 s each on 4 vCPUs (AMD EPYC).", "r²SCAN+rVV10 relaxation of the stack in our DFT code, 16 runs (171 atoms): 68 to 166 s each on 16 vCPUs (AMD EPYC, Intel Xeon)."]}